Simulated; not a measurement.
{"formula": "C12H10F3N3O", "space_group": "P-1", "property": "spin–orbit splittings at the band edges", "method": {"name": "r²SCAN with spin–orbit coupling", "program": "dft", "known_error": "In our tests on 11 semiconductors with no atom heavier than tellurium, r²SCAN's split-off energies were typically 5% under the measured ones (in Carrier and Wei, arXiv:cond-mat/0403409), while its gaps are usually too narrow, and its spin splittings have had only one test against measurement (Sakano et al., arXiv:1205.3005)."}, "notes": ["The bands, and so the gap, were made self-consistent with spin–orbit coupling, with no atom moved.", "The crystal has an inversion, which with time reversal keeps every level twofold, so no band's spins are split.", "Coordinates of k are in the reciprocal axes of the conventional cell.", "The remaining notes are on the crystal's structure and ground state.", "In a crystal of molecules, the gap in r²SCAN+rVV10 was typically 35 to 45% narrower than by G₀W₀ in our tests."], "structure": {"cell": {"a": 6.674, "b": 8.368, "c": 11.253, "alpha": 110.96, "beta": 90.88, "gamma": 103.49}, "sites": [["C", "2i", 0.0106, 0.1964, 0.1338], ["C", "2i", 0.1999, 0.8998, 0.8649], ["C", "2i", 0.2254, 0.3529, 0.4591], ["C", "2i", 0.2358, 0.3261, 0.5737], ["C", "2i", 0.2457, 0.679, 0.1027], ["C", "2i", 0.248, 0.5224, 0.4583], ["C", "2i", 0.2633, 0.8309, 0.2283], ["C", "2i", 0.2709, 0.4736, 0.6863], ["C", "2i", 0.2835, 0.67, 0.5718], ["C", "2i", 0.2957, 0.4848, 0.8194], ["C", "2i", 0.2966, 0.6437, 0.6861], ["C", "2i", 0.3443, 0.7757, 0.8212], ["H", "2i", 0.0892, 0.6497, 0.0567], ["H", "2i", 0.2012, 0.2417, 0.3691], ["H", "2i", 0.2013, 0.9768, 0.8041], ["H", "2i", 0.2188, 0.1953, 0.5762], ["H", "2i", 0.2384, 0.5388, 0.3674], ["H", "2i", 0.2571, 0.995, 0.9619], ["H", "2i", 0.2639, 0.5639, 0.1222], ["H", "2i", 0.3028, 0.8011, 0.5695], ["H", "2i", 0.5025, 0.8598, 0.8374], ["H", "2i", 0.4696, 0.3029, 0.9622], ["O", "2i", 0.2882, 0.3664, 0.8608], ["N", "2i", 0.1768, 0.2734, 0.1305], ["N", "2i", 0.3299, 0.661, 0.8938], ["N", "2i", 0.3988, 0.7337, 0.0239], ["F", "2i", 0.1467, 0.7816, 0.3116], ["F", "2i", 0.2002, 0.9656, 0.2134], ["F", "2i", 0.4595, 0.8999, 0.286]], "relaxed_in": "r²SCAN+rVV10", "starting_structure": "a measured one from the Crystallography Open Database"}, "values": {"r²SCAN_gap_without_the_coupling_eV": 3.93, "r²SCAN_gap_with_the_coupling_eV": 3.94, "valence_top_at": "near k = (0.46, −0.25, 0.38)", "conduction_bottom_at": "near k = (−0.13, 0.42, 0.13)", "valence_spin_splitting_meV": 0, "valence_spin_splitting_coefficient_α_eV_Å": 0, "conduction_spin_splitting_meV": 0, "conduction_spin_splitting_coefficient_α_eV_Å": 0}, "ground_state": {"method": "r²SCAN+rVV10", "program": "dft", "energy_above_hull_meV_per_atom": 321, "magnetic_order": "none"}, "notes_on_the_results": {"notes": ["Without the coupling, neither edge is a threefold level that lies clear of the other bands, so no split-off energy is given.", "The remaining notes are on the crystal's structure and ground state.", "Its volume ends 6% smaller than in the measured structure from which it began. The calculation leaves out thermal and zero-point expansion."]}, "run_times": {"this_property": ["r²SCAN single point, 2 runs (58 atoms): 10 s (18 k-points) and 21 s (72 k-points) on 16 vCPUs (Intel Xeon).", "r²SCAN single point with band energies, 2 runs (58 atoms, 18 k-points): 14 s (bands at 45 k-points) and 29 s (bands at 92 k-points) on 16 vCPUs (Intel Xeon).", "r²SCAN+SOC single point with band energies (58 atoms, 18 k-points, with a search for the band edges over many further k-points): 51 s on 16 vCPUs (Intel Xeon).", "Together these used 33 vCPU-minutes."]}}